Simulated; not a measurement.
{"material": "amorphous SiO₂/largely crystalline HfO₂ with an oxide layer of 75% Sn and 25% Y", "family": "dipole layers between amorphous silica and largely crystalline hafnia", "design": {"dopant": "Sn", "codopant": "Y", "share": 25}, "added_cations_1e14_per_cm2": {"Sn": 5.44, "Y": 1.81}, "method": "Learned potentials made this structure. NEP89 quenched the two films, and PET-MAD relaxed them, and then, with every mass set to 25 u, melted the middle of the stack at 5000 K, held it at 3200 K for 4.5 ps, cooled it to 1400 K in 9 ps and then to 100 K, and relaxed it. r²SCAN at 500 eV (PAW, Γ point, dipole correction) then relaxed it for up to 12 steps, towards 0.12 eV/Å. Atoms tagged 0 stayed where the potentials put them, and those tagged 2 moved as one body. The undoped stacks' and crystalline oxides' values were calculated beforehand in the DFT code, with the same PAW files. A threshold shift is the vacuum step of a blank, which is the same stack with a layer of HfO₂, less this stack's.", "check_against_measurements": "This method missed its check: for six elements, differences between mean shifts were 0.32 V off, where 0.25 was allowed and predicting no change gives 0.44. That supports a large change's direction, and not its size. The other quantities are unchecked. No measured shift was compared for Sn. Measured with Y alone, in other stacks: −0.14 V for 0.1 nm of its oxide, and −0.22 V for 0.7 nm (Zheng et al., IEEE Transactions on Electron Devices, 2022).", "limits": "There is no silicon channel, gate metal or fixed charge, and the layer was put at the interface by hand. The potentials have no explicit long-range electrostatics. PET-MAD's energies favour large dipoles more than r²SCAN's do, so it probably exaggerates differences between layers. The slab's free faces can set its gap. The melt's height is fixed by an assumed volume for each oxide, which the added thickness mostly repeats.", "note": "This is one small glass. Its step scatters from glass to glass by 0.6 to 1.2 V, depending on the layer, so only the mean of many is a prediction. A state's shares are as the DFT code divides it among the atoms, and another division would give other shares.", "zero_of_the_shifts": "The blank only adds HfO₂ to HfO₂, which should shift nothing, yet its vacuum step lies 0.26 ± 0.05 V from that of the stack with no layer, for an unknown cause. So the zero of these shifts is unsure by about that much, and those from the blank were mostly more negative than the measured ones. This layer's mean shift is negative from the blank and positive from the stack with no layer, so the calculation doesn't show which way it moves a threshold.", "threshold_shift_of_all_cells_V": {"mean": -0.056, "standard_error": 0.067, "cells": 123, "mean_from_the_stack_with_no_layer": 0.187}, "r2SCAN": {"vacuum_step_hafnia_less_silica_eV": -1.321, "slab_gap_eV": 0.857, "highest_filled_state_shares": {"O": 0.96, "Si": 0.04, "Hf": 0.0, "Sn": 0.0, "Y": 0.01}, "lowest_empty_state_shares": {"O": 0.57, "Si": 0.03, "Hf": 0.01, "Sn": 0.38, "Y": 0.0}, "threshold_shift_V": -0.061, "largest_force_left_eV_per_angstrom": 1.213, "dopants": {"Sn": {"effective_coordination_number": 4.68, "oxygen_bond_angstrom": 2.013, "share_of_its_oxygens_on_Si": 0.5, "share_of_its_oxygens_on_Hf": 0.5}, "Y": {"effective_coordination_number": 5.06, "oxygen_bond_angstrom": 2.237, "share_of_its_oxygens_on_Si": 0.8, "share_of_its_oxygens_on_Hf": 0.1}}, "Si_O_Si_bridges": 39, "oxygens_on_one_Si": 18, "O_O_bonds": 0}, "structure_from_the_learned_potentials": {"cell_angstrom": [10.5, 10.5, 29.0], "elements": "O O O O O O O O Si O Si O O O Si O Si O O Si O Si O O Si Si Si O O O Si O O O Si O Si O O O Si O O O O O O O O Si Si Si Si O Si O O O O Si O O Si O Si O Si O O O Si Si Hf O O Hf Hf O O O O Hf O O O O O Hf O Hf O O O O Hf O O Hf O Hf O Hf O O O O O O Hf O O O O Hf Hf Hf O Hf O O Hf O O O Hf O Hf O O O Hf Hf O O Hf O Hf O O O Hf O Hf O O O Sn Sn O O O O O O O O Sn O Sn Y O Sn O O Y Sn O", "tags": "00101010110110110010100000011110010101010110100010100010111100111010101121212222121221211112112121121212221122221211212211212212212211211112121111111111111111111111111", "positions_angstrom": [[5.346, 7.885, 5.394], [6.791, 5.822, 5.795], [6.514, 10.314, 10.241], [0.037, 2.566, 6.61], [8.22, 8.871, 11.596], [3.437, 4.273, 8.029], [4.021, 6.748, 14.708], [1.665, 0.792, 5.642], [4.0, 8.888, 11.232], [7.212, 2.203, 9.92], [1.586, 2.216, 6.404], [7.299, 4.764, 9.858], [2.641, 8.114, 11.718], [2.336, 8.826, 7.141], [7.591, 0.748, 9.441], [1.821, 3.495, 9.883], [7.77, 0.373, 6.243], [4.191, 5.452, 5.771], [8.862, 3.399, 11.637], [1.474, 7.513, 7.617], [6.234, 3.564, 11.894], [8.383, 5.905, 6.064], [7.542, 0.557, 7.839], [5.347, 9.317, 7.591], [9.937, 8.491, 5.854], [5.214, 8.133, 8.705], [2.143, 9.734, 5.78], [0.302, 6.375, 15.566], [7.683, 2.611, 15.233], [3.998, 8.506, 9.659], [9.507, 9.864, 11.229], [5.153, 6.782, 7.79], [8.458, 3.424, 7.93], [3.164, 5.218, 12.35], [2.932, 2.97, 8.844], [3.937, 10.452, 11.498], [5.375, 6.476, 6.193], [5.767, 0.146, 16.553], [8.534, 5.994, 7.69], [6.63, 5.83, 18.596], [9.028, 3.075, 6.432], [0.254, 4.833, 13.604], [9.902, 4.992, 9.56], [8.937, 9.77, 5.944], [0.275, 8.956, 10.809], [9.098, 7.178, 5.318], [3.725, 9.862, 5.339], [1.899, 6.135, 6.837], [9.064, 0.261, 9.957], [8.52, 4.809, 8.8], [6.757, 8.85, 10.894], [2.922, 4.879, 6.598], [5.168, 9.394, 5.962], [10.449, 7.977, 7.309], [7.094, 4.091, 15.232], [0.84, 8.941, 5.075], [6.563, 7.885, 9.598], [1.011, 2.174, 13.856], [9.906, 0.318, 12.482], [0.894, 0.8, 13.014], [6.382, 10.398, 5.529], [2.355, 1.893, 7.791], [1.284, 7.697, 10.765], [3.84, 2.038, 9.892], [7.468, 3.485, 10.886], [8.192, 1.866, 5.735], [3.278, 1.42, 11.309], [2.261, 3.598, 5.807], [1.63, 7.333, 9.227], [8.988, 4.465, 5.58], [10.026, 5.03, 15.023], [4.782, 8.101, 15.251], [3.961, 2.312, 23.499], [3.056, 1.142, 15.861], [2.672, 4.066, 23.869], [5.472, 7.539, 18.721], [1.295, 4.064, 22.4], [0.173, 9.315, 22.103], [7.953, 5.808, 21.909], [7.947, 9.31, 21.908], [2.96, 4.212, 15.156], [3.957, 9.312, 23.5], [0.467, 1.114, 16.193], [5.426, 5.814, 22.102], [5.112, 7.563, 23.921], [6.833, 3.971, 20.305], [2.699, 9.313, 21.917], [5.638, 3.937, 18.699], [1.863, 2.955, 17.876], [0.246, 4.15, 18.538], [4.164, 5.64, 17.935], [7.917, 7.561, 23.861], [6.736, 0.511, 20.268], [4.064, 7.332, 20.053], [1.294, 7.566, 22.401], [8.664, 7.843, 16.437], [2.666, 0.563, 23.871], [2.728, 9.373, 19.851], [4.201, 9.275, 18.425], [3.963, 5.812, 23.497], [9.262, 0.477, 19.904], [6.546, 4.064, 22.394], [8.542, 0.033, 16.606], [10.358, 7.565, 23.925], [5.113, 4.063, 23.922], [2.669, 7.566, 23.873], [1.4, 10.005, 13.901], [8.373, 5.081, 15.009], [9.206, 9.312, 23.492], [2.703, 5.816, 21.916], [0.175, 2.315, 22.103], [5.422, 9.315, 22.104], [1.499, 4.042, 20.23], [9.208, 2.314, 23.493], [5.465, 0.549, 18.6], [8.312, 2.253, 19.832], [5.109, 0.564, 23.924], [2.884, 2.328, 19.66], [7.916, 0.566, 23.857], [10.356, 0.564, 23.921], [10.27, 7.278, 17.418], [10.459, 3.777, 16.055], [7.919, 4.066, 23.87], [6.851, 7.607, 20.336], [6.539, 0.565, 22.392], [7.95, 2.322, 21.909], [8.224, 9.358, 19.876], [0.178, 5.816, 22.108], [10.36, 4.062, 23.923], [9.306, 5.507, 17.968], [1.292, 0.564, 22.399], [9.207, 5.812, 23.495], [6.834, 9.19, 18.365], [1.331, 5.912, 18.269], [6.542, 7.564, 22.391], [4.019, 4.099, 19.969], [2.743, 5.83, 19.73], [6.165, 4.312, 16.609], [1.595, 0.538, 20.165], [2.701, 2.311, 21.918], [8.241, 5.866, 19.736], [5.423, 2.315, 22.104], [9.098, 1.812, 16.456], [9.348, 4.122, 20.086], [5.528, 7.536, 16.595], [5.461, 8.454, 11.844], [1.759, 10.064, 15.862], [7.207, 9.143, 16.311], [4.027, 0.626, 20.055], [9.601, 2.466, 18.226], [6.075, 8.845, 14.578], [1.691, 1.095, 11.588], [5.735, 4.529, 14.328], [6.956, 2.247, 18.331], [9.291, 7.708, 19.307], [3.621, 9.219, 15.273], [4.841, 0.575, 14.76], [4.429, 2.295, 18.236], [4.596, 4.03, 12.707], [1.88, 6.332, 13.574], [0.762, 6.486, 11.66], [4.444, 5.235, 15.998], [1.598, 7.656, 20.296], [1.184, 8.824, 17.258], [0.329, 4.22, 11.262], [1.747, 2.688, 15.759], [3.754, 2.28, 12.598]]}, "structure_after_r2SCAN": {"cell_angstrom": [10.5, 10.5, 29.0], "elements": "O O O O O O O O Si O Si O O O Si O Si O O Si O Si O O Si Si Si O O O Si O O O Si O Si O O O Si O O O O O O O O Si Si Si Si O Si O O O O Si O O Si O Si O Si O O O Si Si Hf O O Hf Hf O O O O Hf O O O O O Hf O Hf O O O O Hf O O Hf O Hf O Hf O O O O O O Hf O O O O Hf Hf Hf O Hf O O Hf O O O Hf O Hf O O O Hf Hf O O Hf O Hf O O O Hf O Hf O O O Sn Sn O O O O O O O O Sn O Sn Y O Sn O O Y Sn O", "tags": "00101010110110110010100000011110010101010110100010100010111100111010101121212222121221211112112121121212221122221211212211212212212211211112121111111111111111111111111", "positions_angstrom": [[5.346, 7.885, 5.394], [6.791, 5.822, 5.795], [6.461, 10.273, 10.264], [0.037, 2.566, 6.61], [8.22, 8.849, 11.585], [3.437, 4.273, 8.029], [3.737, 7.237, 14.435], [1.665, 0.792, 5.642], [3.991, 8.816, 11.237], [7.043, 2.157, 9.906], [1.586, 2.216, 6.404], [7.28, 4.727, 9.85], [2.607, 8.085, 11.705], [2.336, 8.826, 7.141], [7.511, 0.721, 9.424], [1.798, 3.468, 9.846], [7.77, 0.373, 6.243], [4.191, 5.452, 5.771], [8.856, 3.24, 11.521], [1.474, 7.513, 7.617], [6.281, 3.597, 11.939], [8.383, 5.905, 6.064], [7.542, 0.557, 7.839], [5.347, 9.317, 7.591], [9.937, 8.491, 5.854], [5.214, 8.133, 8.705], [2.143, 9.734, 5.78], [0.029, 6.773, 15.351], [7.382, 3.149, 14.912], [4.0, 8.54, 9.659], [9.469, 9.869, 11.166], [5.153, 6.782, 7.79], [8.458, 3.424, 7.93], [3.005, 5.028, 12.254], [2.932, 2.97, 8.844], [3.904, 10.375, 11.626], [5.375, 6.476, 6.193], [5.616, 0.851, 16.138], [8.534, 5.994, 7.69], [6.287, 6.279, 18.267], [9.028, 3.075, 6.432], [-0.084, 5.114, 13.436], [9.872, 5.041, 9.572], [8.937, 9.77, 5.944], [0.287, 9.018, 10.772], [9.098, 7.178, 5.318], [3.725, 9.862, 5.339], [1.899, 6.135, 6.837], [8.989, 0.238, 9.904], [8.52, 4.809, 8.8], [6.753, 8.806, 10.889], [2.922, 4.879, 6.598], [5.168, 9.394, 5.962], [10.449, 7.977, 7.309], [6.789, 4.612, 14.965], [0.84, 8.941, 5.075], [6.563, 7.853, 9.595], [0.639, 2.427, 13.739], [9.827, 0.42, 12.34], [0.709, 0.994, 12.971], [6.382, 10.398, 5.529], [2.355, 1.893, 7.791], [1.252, 7.726, 10.706], [3.869, 2.131, 10.082], [7.456, 3.419, 10.82], [8.192, 1.866, 5.735], [3.331, 1.356, 11.408], [2.261, 3.598, 5.807], [1.665, 7.344, 9.212], [8.988, 4.465, 5.58], [9.697, 5.472, 14.818], [4.538, 8.569, 14.939], [3.648, 2.751, 23.187], [2.827, 1.612, 15.518], [2.359, 4.504, 23.557], [5.185, 8.024, 18.375], [0.982, 4.503, 22.087], [-0.14, 9.753, 21.791], [7.64, 6.246, 21.597], [7.634, 9.748, 21.596], [2.579, 4.705, 15.025], [3.645, 9.751, 23.188], [0.276, 1.467, 16.148], [5.113, 6.252, 21.79], [4.799, 8.001, 23.608], [6.505, 4.459, 19.987], [2.386, 9.751, 21.605], [5.275, 4.394, 18.424], [1.494, 3.354, 17.621], [-0.134, 4.525, 18.269], [3.828, 6.213, 17.58], [7.604, 8.0, 23.549], [6.454, 0.925, 19.957], [3.747, 7.831, 19.665], [0.982, 8.004, 22.089], [8.548, 8.487, 16.252], [2.354, 1.001, 23.559], [2.425, 9.785, 19.507], [3.93, 9.776, 18.02], [3.65, 6.251, 23.185], [8.955, 0.902, 19.459], [6.234, 4.502, 22.082], [8.257, 0.585, 15.474], [10.045, 8.004, 23.612], [4.801, 4.502, 23.61], [2.356, 8.004, 23.561], [1.194, 10.244, 13.906], [8.048, 5.637, 14.811], [8.893, 9.751, 23.18], [2.39, 6.255, 21.604], [-0.137, 2.753, 21.791], [5.109, 9.753, 21.792], [1.163, 4.452, 19.927], [8.895, 2.752, 23.181], [5.139, 1.038, 18.342], [7.949, 2.646, 19.513], [4.796, 1.002, 23.612], [2.541, 2.739, 19.412], [7.603, 1.004, 23.545], [10.043, 1.002, 23.609], [10.033, 7.679, 17.295], [10.112, 4.16, 15.795], [7.606, 4.504, 23.558], [6.509, 8.096, 19.968], [6.226, 1.003, 22.08], [7.637, 2.76, 21.597], [7.932, 9.785, 19.576], [-0.134, 6.254, 21.796], [10.048, 4.5, 23.611], [8.976, 5.952, 17.694], [0.98, 1.003, 22.087], [8.895, 6.25, 23.183], [6.592, 9.762, 17.944], [0.996, 6.263, 17.986], [6.229, 8.003, 22.079], [3.681, 4.58, 19.645], [2.417, 6.295, 19.45], [5.814, 4.738, 16.312], [1.297, 0.978, 19.829], [2.388, 2.749, 21.605], [7.872, 6.261, 19.454], [5.11, 2.753, 21.792], [8.892, 2.297, 15.949], [8.998, 4.494, 19.781], [5.447, 8.024, 16.163], [5.449, 8.361, 11.83], [1.514, 10.433, 15.831], [7.061, 9.7, 15.945], [3.755, 1.046, 19.789], [9.071, 2.919, 17.786], [5.646, 9.609, 14.216], [1.76, 1.272, 11.722], [5.454, 5.028, 14.008], [6.502, 2.704, 18.115], [8.991, 8.108, 19.083], [3.387, 9.689, 15.145], [4.461, 0.936, 14.619], [4.027, 2.728, 17.939], [4.568, 4.077, 12.461], [1.682, 6.404, 13.457], [0.707, 6.504, 11.549], [4.15, 5.697, 15.711], [1.284, 8.092, 19.965], [1.082, 9.211, 17.277], [0.293, 4.216, 11.198], [1.445, 3.111, 15.586], [4.056, 2.048, 12.848]]}, "run_times": ["melt and quench of 2 cells with the learned potential PET-MAD, 64 runs (167 atoms): 2,192 to 5,399 s each on 4 vCPUs (AMD EPYC, Intel Xeon).", "r²SCAN relaxation, 127 runs (167 atoms): 117 to 1,279 s each on 16 vCPUs (AMD EPYC, Intel Xeon).", "HSE06 single point, 4 runs (167 atoms): 496 to 995 s each on 16 vCPUs (AMD EPYC, Intel Xeon)."]}